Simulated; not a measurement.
{"formula": "RhPtBi2", "space_group": "P-3m1", "property": "orbital make-up of the electronic states", "method": {"name": "r²SCAN, with Löwdin's projections of the states", "program": "our DFT code", "known_error": "In our tests on 61 crystals, our DFT code and VASP agreed within 0.05 eV on a centre and 1 point on a share nine times in ten, but another choice of orbitals often changes a share by 10 to 60% of itself, and typically moves a centre by 0.1 eV, or by 0.3 for an early metal's d and 0.7 for a metal's p."}, "notes": ["Our DFT code projects the states on free atoms' orbitals, made orthogonal by Löwdin's method, and our own script averages over energy, so counts and shares are approximate.", "A shell's centre is the mean energy of the middle 80% of its filled states, over all its element's atoms, and its marks are the means around their 10% and 90% points. Its count includes its share of the bonds, so a formally empty shell has one too.", "Energies are from the Fermi level, and states are counted down to −12 eV, or −17 for Bi 6s and Bi 6p. A shell may have gaps between its marks, so its centre is a mean and needn't be a level. Weight in a distant band can pull a mark far out, and the centre too.", "Densities of states are of both spins, and are converged to about 5%, except beside narrow peaks and in dips. Those at the Fermi level are averaged over about 0.1 eV, so beside a steep edge they take in its tail.", "The rest of the states lies in shells that aren't named, such as most elements' outer s, or in no orbital, as between the atoms. Most metals' empty p shells aren't projected on, so their neighbours' counts and shares take in part of that weight.", "These states are calculated without spin–orbit coupling, which would split Bi 6p and Pt 5d."], "values": {"filled_shells": {"Rh 4d": {"electrons_per_atom": 8.5, "centre_eV": -2.28, "lower_mark_eV": -4.5, "upper_mark_eV": -0.9}, "Pt 5d": {"electrons_per_atom": 9.1, "centre_eV": -3.42, "lower_mark_eV": -5.0, "upper_mark_eV": -1.5}, "Bi 6s": {"electrons_per_atom": 1.8, "centre_eV": -11.31, "lower_mark_eV": -12.5, "upper_mark_eV": -5.4}, "Bi 6p": {"electrons_per_atom": 3.0, "centre_eV": -3.73, "lower_mark_eV": -5.9, "upper_mark_eV": -0.8}}, "states_at_the_fermi_level_per_eV_per_atom": 0.51, "mean_states_per_eV_per_atom_in_ranges_from_the_fermi_level": {"−1.5 to 0 eV": 0.78, "−0.3 to 0 eV": 0.55, "0 to 0.3 eV": 0.47, "0 to 1.5 eV": 0.45}, "shares_at_the_fermi_level_percent": {"Bi 6p": 39, "Rh 4d": 30, "Pt 5d": 17, "Bi 6s": 8, "the rest": 7}, "states_at_the_fermi_level_per_eV_per_atom_of_its_element": {"Rh 4d": 0.61, "Pt 5d": 0.34, "Bi 6s": 0.079, "Bi 6p": 0.39}}, "structure": {"cell": {"a": 4.253, "c": 5.618}, "sites": [["Rh", "1a", 0, 0, 0], ["Pt", "1b", 0, 0, 0.5], ["Bi", "2d", "1/3", "2/3", 0.2413]], "relaxed_in": "r²SCAN", "starting_structure": "a calculated one from the Open Quantum Materials Database"}, "ground_state": {"method": "r²SCAN", "program": "our DFT code", "energy_above_hull_meV_per_atom": 6, "magnetic_order": "none"}, "notes_on_the_results": {"notes": ["Within 1.5 eV of the Fermi level the density of states, per eV and atom and averaged over about 0.1 eV, is highest (1.71) at the lower end of that range. Within 1.5 eV of the Fermi level it is lowest (0.30) at +1.35 eV."]}, "run_times": {"this_property": ["Our DFT code, r²SCAN single point with density of states (4 atoms, 700 k-points, 3,888-point k-mesh for the density of states): 24 s on 4 vCPUs (AMD EPYC)."]}}